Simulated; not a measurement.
{"material": "amorphous SiO₂/largely crystalline HfO₂ with an oxide layer of 50% C and 50% Y", "family": "dipole layers between amorphous silica and largely crystalline hafnia", "design": {"dopant": "Y", "codopant": "C", "share": 50}, "added_cations_1e14_per_cm2": {"C": 3.63, "Y": 3.63}, "method": "Learned potentials made this structure. NEP89 quenched the two films, and PET-MAD relaxed them, and then, with every mass set to 25 u, melted the middle of the stack at 5000 K, held it at 3200 K for 4.5 ps, cooled it to 1400 K in 9 ps and then to 100 K, and relaxed it. r²SCAN at 500 eV (PAW, Γ point, dipole correction) then relaxed it for up to 12 steps, towards 0.12 eV/Å. Atoms tagged 0 stayed where the potentials put them, and those tagged 2 moved as one body. The undoped stacks' and crystalline oxides' values were calculated beforehand in the DFT code, with the same PAW files. A threshold shift is the vacuum step of a blank, which is the same stack with a layer of HfO₂, less this stack's. In trials with C alone, no chain of bonds joined the silica to the hafnia in 12 of 16 cells. The shift of such a cell is that of two separate faces with the oxide between them, and not of a bonded gate stack. About half of the carbon was free CO₂.", "check_against_measurements": "This method missed its check: for six elements, differences between mean shifts were 0.32 V off, where 0.25 was allowed and predicting no change gives 0.44. That supports a large change's direction, and not its size. The other quantities are unchecked. No measured shift was compared for C. Measured with Y alone, in other stacks: −0.14 V for 0.1 nm of its oxide, and −0.22 V for 0.7 nm (Zheng et al., IEEE Transactions on Electron Devices, 2022).", "limits": "There is no silicon channel, gate metal or fixed charge, and the layer was put at the interface by hand. The potentials have no explicit long-range electrostatics. PET-MAD's energies favour large dipoles more than r²SCAN's do, so it probably exaggerates differences between layers. The slab's free faces can set its gap. The melt's height is fixed by an assumed volume for each oxide, which the added thickness mostly repeats.", "note": "This is one small glass. Its step scatters from glass to glass by 0.6 to 1.2 V, depending on the layer, so only the mean of many is a prediction. A state's shares are as the DFT code divides it among the atoms, and another division would give other shares.", "zero_of_the_shifts": "The blank only adds HfO₂ to HfO₂, which should shift nothing, yet its vacuum step lies 0.26 ± 0.05 V from that of the stack with no layer, for an unknown cause. So the zero of these shifts is unsure by about that much, and those from the blank were mostly more negative than the measured ones.", "threshold_shift_of_all_cells_V": {"mean": -0.481, "standard_error": 0.088, "cells": 124, "mean_from_the_stack_with_no_layer": -0.215}, "r2SCAN": {"vacuum_step_hafnia_less_silica_eV": -0.093, "slab_gap_eV": 3.573, "highest_filled_state_shares": {"Si": 0.0, "O": 0.95, "Hf": 0.02, "C": 0.03, "Y": 0.0}, "lowest_empty_state_shares": {"Si": 0.04, "O": 0.45, "Hf": 0.01, "C": 0.44, "Y": 0.06}, "threshold_shift_V": -1.28, "largest_force_left_eV_per_angstrom": 0.112, "dopants": {"C": {"effective_coordination_number": 2.9, "oxygen_bond_angstrom": 1.283, "share_of_its_oxygens_on_Si": 0.25, "share_of_its_oxygens_on_Hf": 0.33}, "Y": {"effective_coordination_number": 5.28, "oxygen_bond_angstrom": 2.264, "share_of_its_oxygens_on_Si": 0.23, "share_of_its_oxygens_on_Hf": 0.64}}, "Si_O_Si_bridges": 44, "oxygens_on_one_Si": 8, "O_O_bonds": 0}, "structure_from_the_learned_potentials": {"cell_angstrom": [10.5, 10.5, 30.0], "elements": "Si Si Si O Si O Si O O O O Si Si Si Si O O Si O Si Si O O Si O Si O O Si O O Si O Si O Si Si O Si Si Si O O O O O O O O Si O O O O Si O O O O O O O O O O O O O O O O O O Hf Hf O O O O O O O O O Hf O O O O O O O O Hf O O O Hf O Hf O O Hf O Hf Hf Hf O O O Hf O O Hf Hf O O Hf O O Hf Hf O O O Hf Hf O O Hf Hf O Hf O O O O Hf Hf O O Hf O O O O O C O O C C O O O O O Y O C O Y O Y Y O", "tags": "1011110001110111010111011010011010000100011100000101010010010000010101112111121121112221222121112212112211222222221122221121211112112121121212211111111111111111111111", "positions_angstrom": [[2.232, 8.346, 13.222], [4.583, 10.281, 6.372], [5.773, 6.058, 11.285], [0.849, 0.79, 10.985], [9.924, 8.489, 14.633], [8.179, 4.266, 10.312], [7.96, 3.932, 8.758], [3.571, 0.845, 5.614], [2.392, 4.998, 7.876], [2.445, 4.524, 11.756], [5.848, 6.885, 9.917], [8.675, 6.871, 12.206], [2.43, 1.911, 6.131], [2.969, 3.321, 12.74], [5.134, 2.961, 10.68], [3.029, 0.397, 9.943], [4.439, 0.126, 7.975], [2.884, 6.054, 11.566], [9.932, 1.533, 7.63], [8.942, 4.003, 11.679], [9.924, 1.336, 11.397], [4.43, 6.325, 12.198], [4.771, 2.489, 9.153], [1.821, 10.082, 10.675], [6.528, 2.125, 11.142], [3.667, 1.329, 8.777], [3.098, 6.414, 10.008], [2.744, 3.464, 5.703], [8.448, 7.494, 6.929], [8.989, 7.816, 13.483], [1.91, 2.278, 13.249], [3.612, 7.319, 6.659], [0.883, 8.837, 14.038], [7.721, 10.218, 6.191], [0.664, 5.128, 6.01], [2.115, 6.365, 8.708], [6.062, 6.389, 8.398], [9.551, 0.95, 12.897], [2.249, 4.91, 6.251], [8.604, 1.15, 8.484], [9.87, 1.815, 6.027], [5.574, 4.492, 10.885], [0.869, 8.962, 9.879], [9.255, 7.56, 10.856], [9.361, 3.34, 5.689], [0.924, 1.578, 5.562], [7.606, 2.42, 8.299], [9.434, 7.773, 8.207], [8.337, 8.736, 5.888], [10.284, 7.75, 9.591], [4.711, 6.505, 7.537], [4.052, 2.544, 11.769], [7.852, 10.403, 7.803], [9.29, 2.034, 16.169], [9.651, 4.77, 6.433], [9.295, 4.494, 8.005], [0.654, 6.396, 9.392], [6.132, 10.405, 5.845], [3.072, 6.178, 5.603], [9.326, 5.375, 12.415], [4.128, 8.732, 6.073], [7.008, 7.414, 7.623], [8.808, 6.131, 6.098], [6.715, 4.896, 8.387], [2.352, 7.602, 7.669], [9.413, 9.804, 15.416], [8.712, 0.802, 5.447], [2.463, 9.439, 12.023], [2.51, 1.845, 7.758], [8.942, 0.978, 10.083], [7.058, 6.534, 12.158], [10.121, 2.985, 11.423], [8.673, 1.639, 24.479], [5.378, 1.608, 17.96], [0.044, 10.406, 20.119], [3.673, 4.047, 14.029], [5.078, 2.474, 16.08], [8.643, 3.39, 22.525], [4.911, 4.997, 20.985], [10.205, 1.722, 20.887], [0.988, 8.625, 24.553], [4.736, 8.637, 20.942], [2.14, 2.376, 20.126], [6.801, 6.419, 15.768], [4.797, 5.128, 23.009], [8.676, 8.632, 24.489], [8.64, 10.379, 22.533], [10.032, 8.692, 20.916], [5.917, 3.381, 22.713], [3.427, 1.632, 24.491], [8.646, 6.89, 22.524], [2.13, 1.565, 16.189], [0.673, 6.884, 22.724], [7.603, 3.502, 20.342], [7.36, 1.66, 20.952], [10.024, 5.083, 20.901], [3.428, 8.623, 24.479], [7.387, 6.881, 24.106], [5.928, 3.121, 19.191], [10.053, 5.136, 23.01], [0.909, 3.308, 18.127], [4.499, 1.621, 20.922], [7.381, 3.385, 24.105], [3.394, 6.861, 22.531], [7.261, 10.223, 20.637], [3.907, 10.321, 20.272], [10.053, 8.631, 23.022], [3.387, 10.384, 22.534], [3.388, 3.372, 22.526], [3.426, 5.119, 24.485], [10.053, 1.633, 23.018], [0.986, 1.634, 24.548], [0.983, 5.134, 24.543], [7.384, 10.383, 24.113], [8.93, 0.175, 17.199], [7.21, 8.14, 20.326], [0.665, 3.383, 22.727], [2.138, 10.379, 24.123], [6.237, 8.629, 24.537], [0.666, 10.381, 22.739], [0.457, 3.506, 20.097], [5.627, 6.8, 20.399], [6.232, 5.132, 24.535], [10.046, 7.249, 15.773], [8.673, 5.14, 24.476], [3.895, 3.448, 20.146], [9.965, 3.89, 16.902], [3.426, 8.008, 14.208], [3.574, 5.3, 16.34], [2.136, 6.875, 24.116], [2.06, 1.425, 18.183], [3.613, 2.952, 18.1], [4.796, 1.633, 23.015], [0.838, 3.773, 15.534], [6.234, 1.638, 24.538], [8.637, 10.335, 19.2], [0.222, 0.492, 18.074], [4.804, 8.627, 23.013], [3.163, 3.454, 15.989], [5.912, 10.382, 22.729], [1.97, 10.251, 19.796], [2.137, 3.379, 24.114], [5.919, 6.878, 22.714], [7.248, 5.565, 20.061], [3.838, 6.602, 19.298], [9.315, 8.17, 17.714], [1.621, 6.983, 19.399], [6.929, 2.24, 12.382], [6.502, 1.529, 13.287], [1.849, 6.976, 12.38], [2.587, 6.246, 19.542], [9.707, 7.173, 17.045], [5.836, 0.028, 19.342], [9.049, 3.432, 18.978], [9.796, 6.018, 17.598], [8.033, 4.501, 15.984], [7.074, 0.949, 16.961], [7.068, 2.463, 15.276], [6.34, 4.61, 14.593], [7.072, 5.244, 15.458], [7.807, 3.191, 12.68], [9.076, 6.906, 20.048], [2.388, 4.958, 19.928], [4.528, 6.194, 14.74], [0.509, 1.57, 14.612], [3.776, 0.378, 18.221]]}, "structure_after_r2SCAN": {"cell_angstrom": [10.5, 10.5, 30.0], "elements": "Si Si Si O Si O Si O O O O Si Si Si Si O O Si O Si Si O O Si O Si O O Si O O Si O Si O Si Si O Si Si Si O O O O O O O O Si O O O O Si O O O O O O O O O O O O O O O O O O Hf Hf O O O O O O O O O Hf O O O O O O O O Hf O O O Hf O Hf O O Hf O Hf Hf Hf O O O Hf O O Hf Hf O O Hf O O Hf Hf O O O Hf Hf O O Hf Hf O Hf O O O O Hf Hf O O Hf O O O O O C O O C C O O O O O Y O C O Y O Y Y O", "tags": "1011110001110111010111011010011010000100011100000101010010010000010101112111121121112221222121112212112211222222221122221121211112112121121212211111111111111111111111", "positions_angstrom": [[2.118, 8.324, 13.182], [4.583, 10.281, 6.372], [5.711, 6.04, 11.276], [0.827, 0.812, 10.854], [9.798, 8.434, 14.569], [8.165, 4.253, 10.313], [7.96, 3.932, 8.758], [3.571, 0.845, 5.614], [2.392, 4.998, 7.876], [2.384, 4.49, 11.628], [5.815, 6.878, 9.911], [8.615, 6.814, 12.169], [2.43, 1.911, 6.131], [2.844, 3.288, 12.658], [5.108, 2.949, 10.686], [3.033, 0.376, 9.931], [4.439, 0.126, 7.975], [2.835, 6.025, 11.532], [9.932, 1.533, 7.63], [8.903, 3.962, 11.688], [9.899, 1.294, 11.333], [4.363, 6.301, 12.181], [4.771, 2.489, 9.153], [1.793, 10.08, 10.64], [6.508, 2.115, 11.094], [3.667, 1.329, 8.777], [3.094, 6.437, 9.992], [2.744, 3.464, 5.703], [8.448, 7.494, 6.929], [8.857, 7.78, 13.427], [1.782, 2.23, 13.13], [3.612, 7.319, 6.659], [0.748, 8.776, 13.962], [7.721, 10.218, 6.191], [0.664, 5.128, 6.01], [2.115, 6.365, 8.708], [6.062, 6.389, 8.398], [9.477, 0.82, 12.777], [2.249, 4.91, 6.251], [8.604, 1.15, 8.484], [9.87, 1.815, 6.027], [5.532, 4.482, 10.862], [0.84, 8.944, 9.862], [9.227, 7.491, 10.827], [9.361, 3.34, 5.689], [0.924, 1.578, 5.562], [7.606, 2.42, 8.299], [9.434, 7.773, 8.207], [8.337, 8.736, 5.888], [10.272, 7.723, 9.591], [4.711, 6.505, 7.537], [4.028, 2.536, 11.777], [7.852, 10.403, 7.803], [8.976, 1.967, 16.0], [9.651, 4.77, 6.433], [9.295, 4.494, 8.005], [0.649, 6.375, 9.377], [6.132, 10.405, 5.845], [3.072, 6.178, 5.603], [9.286, 5.334, 12.418], [4.128, 8.732, 6.073], [7.008, 7.414, 7.623], [8.808, 6.131, 6.098], [6.715, 4.896, 8.387], [2.352, 7.602, 7.669], [9.223, 9.74, 15.295], [8.712, 0.802, 5.447], [2.372, 9.434, 12.006], [2.51, 1.845, 7.758], [8.902, 0.942, 10.057], [7.013, 6.473, 12.122], [10.073, 2.941, 11.418], [8.309, 1.482, 24.255], [5.073, 1.454, 17.813], [-0.272, 10.257, 19.937], [3.446, 4.057, 13.96], [4.782, 2.383, 15.926], [8.279, 3.232, 22.301], [4.558, 4.854, 20.771], [9.858, 1.58, 20.668], [0.624, 8.468, 24.329], [4.367, 8.461, 20.717], [1.805, 2.205, 19.922], [6.484, 6.339, 15.757], [4.433, 4.97, 22.785], [8.312, 8.474, 24.265], [8.276, 10.221, 22.309], [9.67, 8.542, 20.694], [5.553, 3.223, 22.489], [3.063, 1.474, 24.267], [8.282, 6.732, 22.3], [1.856, 1.504, 16.014], [0.309, 6.726, 22.5], [7.318, 3.353, 20.152], [6.99, 1.512, 20.74], [9.634, 4.9, 20.678], [3.065, 8.465, 24.255], [7.023, 6.723, 23.881], [5.613, 2.984, 19.016], [9.689, 4.978, 22.786], [0.631, 3.205, 17.921], [4.153, 1.455, 20.695], [7.018, 3.228, 23.881], [3.03, 6.704, 22.307], [6.948, 10.074, 20.435], [3.569, 10.149, 20.059], [9.689, 8.473, 22.798], [3.024, 10.227, 22.31], [3.024, 3.214, 22.301], [3.063, 4.961, 24.261], [9.69, 1.476, 22.793], [0.622, 1.476, 24.324], [0.62, 4.976, 24.319], [7.02, 10.225, 23.889], [8.632, 0.104, 17.034], [6.842, 7.99, 20.089], [0.301, 3.226, 22.503], [1.774, 10.221, 23.899], [5.874, 8.471, 24.313], [0.302, 10.223, 22.515], [0.145, 3.366, 19.893], [5.273, 6.644, 20.174], [5.868, 4.974, 24.31], [9.935, 7.191, 15.692], [8.31, 4.982, 24.252], [3.577, 3.294, 19.976], [9.67, 3.808, 16.75], [3.288, 8.001, 14.189], [3.286, 5.203, 16.304], [1.772, 6.717, 23.892], [1.751, 1.281, 18.005], [3.309, 2.8, 17.939], [4.432, 1.475, 22.791], [0.488, 3.7, 15.324], [5.87, 1.48, 24.314], [8.318, 10.218, 19.004], [-0.097, 0.42, 17.9], [4.441, 8.469, 22.788], [2.916, 3.358, 15.893], [5.548, 10.224, 22.505], [1.637, 10.076, 19.572], [1.773, 3.222, 23.89], [5.555, 6.72, 22.49], [6.892, 5.394, 19.868], [3.475, 6.433, 19.083], [9.032, 8.065, 17.579], [1.251, 6.766, 19.077], [6.915, 2.172, 12.334], [6.496, 1.412, 13.198], [1.785, 6.94, 12.331], [2.227, 6.06, 19.295], [9.472, 7.082, 16.923], [5.5, -0.14, 19.148], [8.742, 3.272, 18.748], [9.486, 5.913, 17.444], [7.737, 4.436, 15.885], [6.767, 0.851, 16.802], [6.794, 2.409, 15.198], [6.073, 4.586, 14.471], [6.779, 5.184, 15.378], [7.767, 3.139, 12.671], [8.703, 6.754, 19.853], [2.042, 4.79, 19.747], [4.266, 6.145, 14.76], [0.281, 1.581, 14.487], [3.453, 0.233, 18.006]]}, "run_times": ["melt and quench of 2 cells with the learned potential PET-MAD, 64 runs (166 atoms): 2,106 to 6,745 s each on 4 vCPUs (AMD EPYC, Intel Xeon).", "r²SCAN relaxation, 125 runs (166 atoms): 161 to 999 s each on 16 vCPUs (AMD EPYC, Intel Xeon).", "HSE06 single point, 4 runs (166 atoms): 435 to 1,223 s each on 16 vCPUs (AMD EPYC, Intel Xeon)."]}